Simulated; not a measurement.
{"formula": "BiN2F5", "space_group": "Immm", "property": "a calculation that gave no result", "of": {"calculation": "the phonons' Boltzmann equation", "settings": {"functional": "r2SCAN", "temperature": 300, "grain": 100}}, "method": {"name": "the phonons' Boltzmann equation, for the crystal as relaxed in r²SCAN+rVV10", "program": "dft"}, "caution": "The crystal's structure or ground state is in some doubt; see the notes after the results.", "structure": {"cell": {"a": 4.274, "b": 7.269, "c": 8.795}, "sites": [["Bi", "2a", 0, 0, 0], ["N", "4h", 0, 0.0752, 0.5], ["F", "2b", 0, 0.5, 0.5], ["F", "8l", 0, 0.1897, 0.1587]], "relaxed_in": "r²SCAN+rVV10", "starting_structure": "a calculated one from the Alexandria database"}, "ground_state": {"method": "r²SCAN+rVV10", "program": "dft", "energy_above_hull_meV_per_atom": 62, "magnetic_order": "none"}, "notes_on_the_results": {"notes": ["The conductivity isn't settled, since the fitted force constants miss the harmonic forces by 22.1%, where the limit is 5%. That is a failure of the fit, which can come of displacing a loosely held atom too far, and isn't a finding about the crystal.", "The remaining notes are on the crystal's structure and ground state.", "The crystal's relaxation began in space group P-1 with 8 atoms in the primitive cell, and ended within 0.03 Å of the higher symmetry of space group Immm.", "Spin–orbit coupling narrows the gap in r²SCAN+rVV10 little, if at all. In our tests on such compounds of Pb, Bi or Po, that gap was typically 20 to 30% narrower than HSE06's, which may itself be too wide."]}, "run_times": {"this_calculation": ["Drawing of randomly displaced supercells: 1 s on 4 vCPUs (Intel Xeon).", "r²SCAN+rVV10 single point, 114 runs: from 6 s (24 atoms, 6 k-points) to 18 s (40 atoms, 6 k-points) on 4 vCPUs (AMD EPYC), summing to 21 min.", "r²SCAN+rVV10 single point, 30 runs: from 6 s (40 atoms, 2×2×2 k-mesh) to 17 s (40 atoms, 12 k-points) on 16 vCPUs, summing to 4.2 min.", "r²SCAN DFPT permittivity and Born charges with their ground state (8 atoms, 72 k-points, further k-points of its own for the field's response): 9 s on 16 vCPUs (AMD EPYC).", "phono3py, harmonic phonons, after a fit of force constants to given forces (8 atoms, 1,274 q-points): 23 s on 16 vCPUs (AMD EPYC).", "Together these used 2.7 vCPU-hours."]}}